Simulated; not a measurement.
{"series": "Defects on O's site in Al2O3, at a charge of +5, as scatterers of heat", "what_changes": "the guest", "about": "These values are gathered from the members' own records, and the series may have further members that aren't given here. A pair of members is compared in the methods that have both. The methods disagree on it if two put it in opposite orders, each by more than any stated margin, and it's otherwise too close to tell if one is within that margin. Signs are counted likewise. A percentage is null where the mean size is within the margin. Agreement between methods doesn't show that they're right.", "quantities": [{"quantity": "the thermal resistivity that 1e20 defects per cm³ add at 300 K, in m K/kW", "methods_and_checks": ["Each value is from VASP's force constants in that method, our T-matrix for one defect, and phono3py's Boltzmann equation, with our own sum over the three lowest branches. HSE06 and PBEsol take part of their force constants from r²SCAN, so the three aren't independent. Scattering by free carriers is left out, and for dopants that give them the measured added resistivity is typically four times r²SCAN's. For other impurities r²SCAN's is typically off by a factor of 1.6, either way. Both missed our pass mark of 1.5. Defects nearly always lower the conductivity, so the tally of signs says little here."], "members": [{"member": "N", "note": "In r²SCAN the guest has moved 1.5 Å off the site of the O that it replaces, so it isn't a plain substitution, and is more like an interstitial beside a vacancy.", "r²SCAN": 15.6, "HSE06": 15.9, "PBEsol": 17.0}, {"member": "P", "note": "In r²SCAN the guest has moved 1.3 Å off the site of the O that it replaces, so it isn't a plain substitution, and is more like an interstitial beside a vacancy.", "r²SCAN": 18.1, "HSE06": 18.6, "PBEsol": 20.0}, {"member": "As", "note": "It's rough in HSE06 and PBEsol, for a reason that its own record gives. In r²SCAN the guest has moved 1.1 Å off the site of the O that it replaces, so it isn't a plain substitution, and is more like an interstitial beside a vacancy.", "r²SCAN": 23.0, "HSE06": 23.7, "PBEsol": 24.6}], "agreement": {"all methods": {"on_each_member's_sign": {"agree": 3, "disagree": 0}, "on_each_pair's_order": {"agree": 3, "disagree": 0}}, "HSE06 against r²SCAN": {"on_each_member's_sign": {"agree": 3, "disagree": 0}, "on_each_pair's_order": {"agree": 3, "disagree": 0}, "mean_difference": 0.5, "mean_absolute_difference_as_percent_of_the_mean_size": 2.6, "mean_absolute_difference_in_changes_between_members_as_percent_of_their_mean_size": 5.4}, "PBEsol against r²SCAN": {"on_each_member's_sign": {"agree": 3, "disagree": 0}, "on_each_pair's_order": {"agree": 3, "disagree": 0}, "mean_difference": 1.63, "mean_absolute_difference_as_percent_of_the_mean_size": 8.6, "mean_absolute_difference_in_changes_between_members_as_percent_of_their_mean_size": 6.8}}}, {"quantity": "the fall in the conductivity, as a mean over directions, at 300 K with 1e20 defects per cm³, in per cent", "methods_and_checks": ["Each value is from VASP's force constants in that method, our T-matrix for one defect, and phono3py's Boltzmann equation, with our own sum over the three lowest branches. HSE06 and PBEsol take part of their force constants from r²SCAN, so the three aren't independent. Scattering by free carriers is left out, and for dopants that give them the measured added resistivity is typically four times r²SCAN's. For other impurities r²SCAN's is typically off by a factor of 1.6, either way. Both missed our pass mark of 1.5. Defects nearly always lower the conductivity, so the tally of signs says little here."], "members": [{"member": "N", "note": "In r²SCAN the guest has moved 1.5 Å off the site of the O that it replaces, so it isn't a plain substitution, and is more like an interstitial beside a vacancy.", "r²SCAN": 37.7, "HSE06": 36.8, "PBEsol": 37.9}, {"member": "P", "note": "In r²SCAN the guest has moved 1.3 Å off the site of the O that it replaces, so it isn't a plain substitution, and is more like an interstitial beside a vacancy.", "r²SCAN": 41.2, "HSE06": 40.6, "PBEsol": 41.9}, {"member": "As", "note": "It's rough in HSE06 and PBEsol, for a reason that its own record gives. In r²SCAN the guest has moved 1.1 Å off the site of the O that it replaces, so it isn't a plain substitution, and is more like an interstitial beside a vacancy.", "r²SCAN": 47.2, "HSE06": 46.5, "PBEsol": 46.9}], "agreement": {"margin": 1.0, "all methods": {"on_each_member's_sign": {"agree": 3, "disagree": 0}, "on_each_pair's_order": {"agree": 3, "disagree": 0}}, "HSE06 against r²SCAN": {"on_each_member's_sign": {"agree": 3, "disagree": 0}, "on_each_pair's_order": {"agree": 3, "disagree": 0}, "mean_difference": -0.733, "mean_absolute_difference_as_percent_of_the_mean_size": 1.7, "mean_absolute_difference_in_changes_between_members_as_percent_of_their_mean_size": 3.2}, "PBEsol against r²SCAN": {"on_each_member's_sign": {"agree": 3, "disagree": 0}, "on_each_pair's_order": {"agree": 3, "disagree": 0}, "mean_difference": 0.2, "mean_absolute_difference_as_percent_of_the_mean_size": 1.0, "mean_absolute_difference_in_changes_between_members_as_percent_of_their_mean_size": 10.5}}}, {"quantity": "the guest's mean stiffness against being moved alone, as a change in per cent from that of the atom that it replaces", "methods_and_checks": ["Each value is from VASP's force constants in that method, our T-matrix for one defect, and phono3py's Boltzmann equation, with our own sum over the three lowest branches. HSE06 and PBEsol take part of their force constants from r²SCAN, so the three aren't independent. Scattering by free carriers is left out, and for dopants that give them the measured added resistivity is typically four times r²SCAN's. For other impurities r²SCAN's is typically off by a factor of 1.6, either way. Both missed our pass mark of 1.5."], "members": [{"member": "N", "note": "In r²SCAN the guest has moved 1.5 Å off the site of the O that it replaces, so it isn't a plain substitution, and is more like an interstitial beside a vacancy.", "r²SCAN": 93.0, "HSE06": 122.0, "PBEsol": 98.0}, {"member": "P", "note": "In r²SCAN the guest has moved 1.3 Å off the site of the O that it replaces, so it isn't a plain substitution, and is more like an interstitial beside a vacancy.", "r²SCAN": 67.0, "HSE06": 75.0, "PBEsol": 64.0}, {"member": "As", "note": "It's rough in HSE06 and PBEsol, for a reason that its own record gives. In r²SCAN the guest has moved 1.1 Å off the site of the O that it replaces, so it isn't a plain substitution, and is more like an interstitial beside a vacancy.", "r²SCAN": 35.0, "HSE06": 40.0, "PBEsol": 32.0}], "agreement": {"margin": 2.0, "all methods": {"on_each_member's_sign": {"agree": 3, "disagree": 0}, "on_each_pair's_order": {"agree": 3, "disagree": 0}}, "HSE06 against r²SCAN": {"on_each_member's_sign": {"agree": 3, "disagree": 0}, "on_each_pair's_order": {"agree": 3, "disagree": 0}, "mean_difference": 14.0, "mean_absolute_difference_as_percent_of_the_mean_size": 21.5, "mean_absolute_difference_in_changes_between_members_as_percent_of_their_mean_size": 41.4}, "PBEsol against r²SCAN": {"on_each_member's_sign": {"agree": 3, "disagree": 0}, "on_each_pair's_order": {"agree": 3, "disagree": 0}, "mean_difference": -0.333, "mean_absolute_difference_as_percent_of_the_mean_size": 5.6, "mean_absolute_difference_in_changes_between_members_as_percent_of_their_mean_size": 13.8}}}]}